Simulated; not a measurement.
{"formula": "LaAg4Ga2", "space_group": "Cmmm", "property": "plasma frequency and Fermi velocity", "method": {"name": "r²SCAN", "program": "The DFT code and BoltzTraP2 26.3.1", "known_error": "In our tests on 28 metals, its plasma frequencies missed the measured ones by 13% in the median and were mostly too high, most of all in the magnets Fe and FeSn, at 1.7 and 2.6 times the measured."}, "notes": ["BoltzTraP2 interpolated the bands from 1708 irreducible k-points. The sums over the Fermi surface are at 300 K, without spin–orbit coupling. The plasma frequency is Drude's, unscreened. All electrons are taken to have one mean free path λ, which isn't calculated. Correlations that make electrons heavier are left out."], "structure": {"cell": {"a": 4.468, "b": 13.995, "c": 4.486}, "sites": [["La", "2a", 0, 0, 0], ["Ag", "4i", 0, 0.3155, 0], ["Ag", "4j", 0, 0.1861, 0.5], ["Ga", "4j", 0, 0.4123, 0.5]], "relaxed_in": "r²SCAN", "starting_structure": "a calculated one from the Alexandria database"}, "values": {"plasma_frequency_eV": 5.01, "rms_fermi_velocity_1e5_m_per_s": 6.55, "resistivity_times_mean_free_path_1e-16_ohm_m2": 13.8, "lowest_plasma_frequency_eV": 4.86, "highest_plasma_frequency_eV": 5.29, "resistivity_times_mean_free_path_along_best_axis_1e-16_ohm_m2": 13.2, "resistivity_times_mean_free_path_along_worst_axis_1e-16_ohm_m2": 14.4}, "ground_state": {"method": "r²SCAN", "program": "dft", "energy_above_hull_meV_per_atom": 36, "magnetic_order": "none"}, "notes_on_the_results": {"notes": ["The plasma frequency is 5.29 eV along b, 4.89 along a and 4.86 along c, with a root mean square of 5.01. On their own k-mesh, these sums have 0.45 states per eV and atom at the Fermi level.", "The resistivity times λ is 13.2 × 10⁻¹⁶ Ω m² along b, 13.9 along a and 14.4 along c, with a harmonic mean of 13.8."]}, "run_times": {"this_property": ["r²SCAN single point with band energies (7 atoms, 336 k-points, bands at 116 k-points): 22 s on 4 vCPUs (AMD EPYC).", "r²SCAN single point with band energies, 7 runs (7 atoms, 336 k-points): from 9 s (bands at 320 k-points) to 18 s (bands at 854 k-points) on 16 vCPUs (AMD EPYC), summing to 87 s.", "BoltzTraP2, band interpolation and Boltzmann transport, 4 runs (7 atoms, 6 bands): from 10 s (261 irreducible k-points) to 24 s (1,708 irreducible k-points) on 4 vCPUs (AMD EPYC), summing to 59 s.", "Together these used 29 vCPU-minutes."]}}